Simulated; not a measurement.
{"formula": "Li2Rh3B2", "space_group": "Pbam", "property": "plasma frequency and Fermi velocity", "method": {"name": "r²SCAN", "program": "The DFT code and BoltzTraP2 26.3.1", "known_error": "In our tests on 28 metals, its plasma frequencies missed the measured ones by 13% in the median and were mostly too high, most of all in the magnets Fe and FeSn, at 1.7 and 2.6 times the measured."}, "notes": ["BoltzTraP2 interpolated the bands from 231 irreducible k-points. The sums over the Fermi surface are at 300 K, without spin–orbit coupling. The plasma frequency is Drude's, unscreened. All electrons are taken to have one mean free path λ, which isn't calculated. Correlations that make electrons heavier are left out."], "structure": {"cell": {"a": 5.753, "b": 9.461, "c": 2.828}, "sites": [["Li", "4g", 0.161, 0.4256, 0], ["Rh", "2b", 0, 0, 0.5], ["Rh", "4h", 0.1664, 0.7216, 0.5], ["B", "4g", 0.0631, 0.1688, 0]], "relaxed_in": "r²SCAN", "starting_structure": "a calculated one from the Materials Project"}, "values": {"plasma_frequency_eV": 3.85, "rms_fermi_velocity_1e5_m_per_s": 6.2, "resistivity_times_mean_free_path_1e-16_ohm_m2": 22.6, "lowest_plasma_frequency_eV": 3.54, "highest_plasma_frequency_eV": 4.29, "resistivity_times_mean_free_path_along_best_axis_1e-16_ohm_m2": 18.4, "resistivity_times_mean_free_path_along_worst_axis_1e-16_ohm_m2": 27.7}, "ground_state": {"method": "r²SCAN", "program": "dft", "energy_above_hull_meV_per_atom": 0, "magnetic_order": "none"}, "notes_on_the_results": {"notes": ["The plasma frequency is 4.29 eV along c, 3.69 along a and 3.54 along b, with a root mean square of 3.85. On their own k-mesh, these sums have 0.16 states per eV and atom at the Fermi level.", "The resistivity times λ is 18.4 × 10⁻¹⁶ Ω m² along c, 23.8 along a and 27.7 along b, with a harmonic mean of 22.6."]}, "run_times": {"this_property": ["r²SCAN single point with band energies, 3 runs (14 atoms, 270 k-points): from 10 s (bands at 100 k-points) to 16 s (bands at 320 k-points) on 16 vCPUs (AMD EPYC), summing to 40 s.", "BoltzTraP2, band interpolation and Boltzmann transport, 2 runs (14 atoms, 7 bands): 8 s (100 irreducible k-points) and 8 s (231 irreducible k-points) on 4 vCPUs (AMD EPYC).", "Together these used 12 vCPU-minutes."]}}